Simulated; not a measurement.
{"formula": "AlAs", "space_group": "P6_3mc", "property": "second-order optical susceptibility", "method": {"name": "r²SCAN perturbation theory to third order, for the electrons at low frequency with the ions held", "program": "The DFT code, with our own scripts for the figures over directions", "known_error": "In our tests on 17 crystals with gaps over 1.5 eV in r²SCAN, a main entry was typically 15% from the one measured with infrared light and at worst 3 times it, in NaNO₂, and small entries were far rougher."}, "notes": ["The response has local fields but no excitons, and keeps r²SCAN's own gap, which is about 2.1 eV on its k-mesh, though a mesh can miss the band edges.", "d is half of χ⁽²⁾, in Voigt's notation with x along a and z along c. Symmetry, and Kleinman's at low frequency, gives the entries that aren't listed, and all change sign in the inverted crystal.", "A powder's d is Kurtz and Perry's root mean square over orientations, which ignores phase matching. The largest d is a size, without its sign.", "The remaining notes are on the crystal's structure and ground state.", "The gap in r²SCAN is typically 20 to 30% too narrow, by our tests."], "structure": {"cell": {"a": 4.007, "c": 6.586}, "sites": [["Al", "2b", "1/3", "2/3", 0], ["As", "2b", "1/3", "2/3", 0.3744]], "relaxed_in": "r²SCAN", "starting_structure": "a calculated one from the Alexandria database"}, "values": {"powder_d_pm_per_V": 13.2, "largest_d_with_pump_and_harmonic_polarised_alike_pm_per_V": 26.7, "light_polarised_for_that_d": "along c", "d_pm_per_V": {"d33": 26.7, "d31": -11.1}, "refractive_indices_for_light_polarised": {"across c": 2.846, "along c": 2.902}, "miller_ratio_pm_per_V": 0.035}, "measured": ["Measured on AlAs (zincblende, F-43m): refractive index 3.2 (298 K).", "Measured on AlAs (sphalerite, F-43m): refractive index 3.2 (at 540 nm).", "Measured on AlAs (zincblende, F-43m): refractive index 3.1 (300 K).", "Measured on AlAs (F-43m): refractive index 2.97 (300 K).", "Measured on AlAs (F-43m): refractive index 3.2 (300 K)."], "ground_state": {"method": "r²SCAN", "program": "dft", "energy_above_hull_meV_per_atom": 6, "magnetic_order": "none"}, "notes_on_the_results": {"notes": ["Miller's ratio is the powder's d over the cube of the mean linear susceptibility. The run bounds its own numerical error at 0.01 pm/V in an entry of d.", "The remaining notes are on the crystal's structure and ground state.", "The crystal lies 6 meV per atom above another structure of this formula, a measured one (COD 1540257) in space group F-43m."]}, "run_times": {"this_property": ["r²SCAN DFPT Raman tensors and χ⁽²⁾ with their ground state (4 atoms, 144 k-points, 1,764-point k-mesh for the density and further k-points of its own for the field's response): 87 s on 16 vCPUs (AMD EPYC)."]}}